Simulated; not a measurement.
{"formula": "SrSn3Se4", "space_group": "Pm", "property": "band gap", "method": {"name": "HSE06, without phonons or spin–orbit coupling, but for the values that name the coupling", "program": "dft"}, "notes": ["HSE06's band edges were sought on its k-mesh, at points where the ground state's bands lie at or near their edges, and where its own levels pointed to a narrower gap. So a place that symmetry doesn't fix is usually taken from those bands, and is only rough.", "The change that spin–orbit coupling makes to the gap is from HSE06 made self-consistent with it.", "In our tests on 16 gaps under 4 eV, HSE06 with the coupling was 0.2 eV narrower than measured on average, and it can be 1 eV narrower in an ionic crystal.", "Coordinates of k are in the reciprocal axes of the conventional cell."], "values": {"band_gap_eV": 0.89, "gap_type": "indirect", "valence_top_at": "zone-boundary point k = (0.5, 0, 0)", "conduction_bottom_at": "near k = (0, 0.39, 0)", "least_direct_gap_eV": 0.95, "least_direct_gap_at": "zone-boundary point k = (0.5, 0, 0)", "band_gap_with_spin_orbit_eV": 0.84, "least_direct_gap_with_spin_orbit_eV": 0.91}, "structure": {"cell": {"a": 4.446, "b": 4.222, "c": 11.818, "beta": 91.96}, "sites": [["Sr", "1a", 0, 0, 0], ["Sn", "1a", 0.2247, 0, 0.5064], ["Sn", "1b", 0.5238, 0.5, 0.7308], ["Sn", "1b", 0.7349, 0.5, 0.2398], ["Se", "1a", 0.3324, 0, 0.2499], ["Se", "1a", 0.9318, 0, 0.7358], ["Se", "1b", 0.4928, 0.5, 0.9598], ["Se", "1b", 0.8277, 0.5, 0.4642]], "relaxed_in": "r²SCAN+rVV10", "starting_structure": "a calculated one from the Open Quantum Materials Database"}, "ground_state": {"method": "r²SCAN+rVV10", "program": "dft", "energy_above_hull_meV_per_atom": 31, "band_gap_eV": 0.72, "band_gap_with_spin_orbit_eV": 0.67, "magnetic_order": "none"}, "notes_on_the_results": {"on_the_method": {"known_error": "In our tests on 27 semiconductors to which it gave under 1 eV, HSE06 missed the measured gap by 0.2 eV on average."}}, "run_times": {"this_property": ["HSE06 single point with band energies, 2 runs (8 atoms): 22 s (18 k-points, bands at 2 k-points) and 64 s (72 k-points, bands at 5 k-points) on 16 vCPUs.", "HSE06+SOC single point with band energies (8 atoms, 18 k-points, bands at 2 k-points): 1.7 min on 16 vCPUs (Intel Xeon).", "Together these used 50 vCPU-minutes."]}}